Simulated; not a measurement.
{"formula": "K3Na3CoBr8", "space_group": "R-3m", "property": "refractive index and optical absorption", "method": {"name": "r²SCAN+U+rVV10 by independent particles, moved to HSE06's gap, without excitons, local fields, phonons or spin–orbit coupling", "program": "dft", "known_error": "We have no test on magnets, and in our tests on 54 other crystals with direct gaps over 1.2 eV, it missed the refractive index measured below the gap by 3% on average."}, "notes": ["In a magnet one shift for all transitions is crude, and those within an ion's own shell, which colour many such crystals, are missing.", "The onsets share the error of HSE06's gap. In our tests on 44 magnetic insulators of 3d metals, HSE06 missed the measured gap, mostly an edge of absorption, by 0.7 eV on average, and was usually too wide.", "The remaining notes are on the crystal's structure and ground state.", "In our tests on five chlorides and bromides, the gap in r²SCAN with a U was up to 1.5 eV too narrow.", "r²SCAN+U+rVV10 can choose the wrong magnetic order, or give one to a crystal that really has none."], "caution": "Some of these results are doubtful; see the notes after them.", "structure": {"cell": {"a": 8.48, "c": 22.218}, "sites": [["K", "9d", 0.5, 0, 0.5], ["Na", "9e", 0.5, 0, 0], ["Co", "3a", 0, 0, 0], ["Br", "6c", 0, 0, 0.2595], ["Br", "18h", 0.1503, 0.8497, 0.0668]], "relaxed_in": "r²SCAN+U+rVV10 (U = 2.3 eV on Co)", "starting_structure": "a calculated one from the Alexandria database"}, "values": {"refractive_index_at_long_wavelengths": 1.67, "electronic_permittivity": 2.79, "refractive_index_at_589_nm": 1.7, "birefringence_at_long_wavelengths": 0.005, "birefringence_at_589_nm": 0.005, "abbe_number": 34, "onset_of_direct_absorption_at_1_per_μm_eV": 4.39, "onset_above_band_gap_eV": 0.35, "onset_of_direct_absorption_at_10_per_μm_eV": 4.88, "direct_absorption_at_589_nm_per_μm": 0, "efficiency_of_an_ideal_solar_cell_0.5_μm_thick_by_direct_absorption_percent": 0.0}, "ground_state": {"method": "r²SCAN+U+rVV10", "program": "dft", "energy_above_hull_meV_per_atom": 34, "magnetic_order": "antiferromagnetic", "kind_of_order_is_decided_in_this_method": false}, "notes_on_the_results": {"notes": ["Every transition is moved up by 0.92 eV, which makes the least direct gap 4.06 eV, as in HSE06. That is also its band gap, to within 0.02 eV.", "The transition across r²SCAN+U+rVV10's least direct gap is forbidden or nearly so: its Kane energy 2|p|²/m is under 0.01 eV. The first transition at that point whose mean Kane energy is 1 eV or more lies 1.55 eV higher.", "Direct absorption that is under 1 per μm, but can still matter in a thick piece, begins at the least direct gap of 4.06 eV.", "Some polarisation reaches 1 per μm at 4.36 eV, and at 4.60 eV all of them do, a spread of 0.24 eV. By axis, it is first reached at 4.37 eV across c and 4.40 eV along c.", "Up to 11 eV, the mean ε₂, smoothed by 0.1 eV, has peaks of 0.75 at 5.0 eV, 1.5 at 6.6 eV and 4.3 at 9.0 eV.", "The order of its spins splits polarisations that the given structure makes alike, so the spread of the onsets is unsure, and the birefringence may owe something to that order.", "The remaining notes are on the crystal's structure and ground state.", "The magnetic order is undecided, since the lowest states are too close to rank with confidence. The spins lie 8.5 Å or more apart and hardly couple, so they would be paramagnetic at all but the lowest temperatures."]}, "run_times": {"this_property": ["HSE06 single point with band energies (30 atoms, 8 k-points, bands at 5 k-points, spin-polarised): 84 s on 32 vCPUs (Intel Xeon).", "r²SCAN+U+rVV10 single point with independent-particle optics (30 atoms, 54 k-points, 297 bands, k·p interpolation between the k-points, spin-polarised): 5.1 min on 16 vCPUs (Intel Xeon).", "r²SCAN+U+rVV10 single point with independent-particle optics (30 atoms, 54 k-points, 1 k-point for the optics, 77 empty bands, spin-polarised): 3.4 min on 16 vCPUs (Intel Xeon).", "Together these used 3.0 vCPU-hours."]}}